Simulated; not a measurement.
{"formula": "CsNa2CeI6", "space_group": "R3", "property": "band gap", "method": {"name": "HSE06, without phonons or spin–orbit coupling", "program": "dft", "known_error": "We have no test on such magnets, and in our tests on 44 magnetic insulators of 3d metals HSE06 missed the measured gap by 0.7 eV on average."}, "notes": ["Spin–orbit coupling, which is left out, may narrow this gap.", "In our tests on 207 iodides, it took 0.2 eV off the gap in the median, and up to 0.5.", "Coordinates of k are in the reciprocal axes of the conventional cell.", "The remaining notes are on the crystal's structure and ground state.", "r²SCAN+U can choose the wrong magnetic order, or give one to a crystal that really has none."], "caution": "The crystal's structure or ground state is in some doubt; see the notes after the results.", "structure": {"cell": {"a": 8.314, "c": 22.78}, "sites": [["Cs", "3a", 0, 0, 0], ["Na", "3a", 0, 0, 0.2033], ["Na", "3a", 0, 0, 0.7213], ["Ce", "3a", 0, 0, 0.5318], ["I", "9b", 0.004, 0.3368, 0.1271], ["I", "9b", 0.1034, 0.7615, 0.2886]], "relaxed_in": "r²SCAN+U (U = 1 eV on Ce)", "starting_structure": "a calculated one from the Alexandria database"}, "values": {"band_gap_eV": 4.19, "gap_type": "direct", "valence_top_at": "zone-boundary point k = (0, 0.5, 1)", "conduction_bottom_at": "zone-boundary point k = (0, 0.5, 1)", "least_direct_gap_eV": 4.19, "band_gap_with_spin_orbit_eV": null, "sizes_of_the_largest_moments_within_atomic_spheres_μB": {"Ce": 1.01}}, "ground_state": {"method": "r²SCAN+U", "program": "dft", "energy_above_hull_meV_per_atom": 29, "band_gap_eV": 2.11, "band_gap_with_spin_orbit_eV": 2.03, "magnetic_order": "ferromagnetic", "kind_of_order_is_decided_in_this_method": false}, "notes_on_the_results": {"notes": ["Both edges belong to the majority spin.", "HSE06 with spin–orbit coupling isn't set up here for magnets. The change that the coupling makes in r²SCAN+U would leave a gap of 4.11 eV, but what it does to this partly filled shell there needn't hold in HSE06.", "The remaining notes are on the crystal's structure and ground state.", "The magnetic order is undecided, since the lowest states are too close to rank with confidence. The spins lie 8.3 Å or more apart and hardly couple, so they would be paramagnetic at all but the lowest temperatures."]}, "run_times": {"this_property": ["HSE06 single point with band energies (10 atoms, 16 k-points, bands at 4 k-points, spin-polarised): 5.0 min on 16 vCPUs (Intel Xeon)."]}}